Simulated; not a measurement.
{"formula": "Nb2OF8", "space_group": "P2/c", "property": "point defect", "of": {"defect": "F vacancy", "site": ["F", "4g", 0.4642, 0.105, 0.081]}, "method": {"name": "DD-RSH-CAM supercell at one k-point, with the atoms held where r²SCAN+rVV10 left them after a search in PBEsol, and corrected for its size", "program": "VASP 6.6.1, with our DFT code for the band gap and the permittivities, and pydefect 0.10.1 for the correction", "known_error": "Seven anion vacancies' levels were 0.2 eV from measured ones on average."}, "notes": ["VASP then ran DD-RSH-CAM on three of the defect's structures and on the perfect cell, with the atoms held. Those are the states that were stable in r²SCAN or might become so, and the hybrid hasn't tested any other charge. The valence-band top is the perfect cell's highest level, moved by r²SCAN's step from its k-point to the true top, and the gap of 9.4 eV is DD-RSH-CAM's by our DFT code. DD-RSH-CAM's share of exact exchange falls from 100% at short range to 40% at long range, which is the inverse of the crystal's electronic permittivity, and is half way between at 0.4 Å. Where a band edge is made of d levels whose shell isn't full, DD-RSH-CAM's gap can be far too wide: by 1 to 3 eV in the monoxides from MnO to NiO (Liu et al., 2020, J. Phys.: Condens. Matter 32, 015502). In our tests it is 0.7 eV too wide in TiO₂, whose shell is empty, and in LiCoO₂, whose cobalt has no moment, it is 6.5 eV where HSE06 gives 4.2.", "Only the nearest neighbours are listed, so longer bonds may be left out.", "The remaining notes are on the crystal's structure and ground state.", "In a wide-gap oxide of Ti, V, Nb, Ta, Mo or W, the gap in r²SCAN+rVV10 is typically 0 to 15% below the measured edge of absorption, by our tests."], "caution": "Some of these results are doubtful; see the notes after them.", "values": {"host_band_gap_eV": 9.44, "stable_charges": [1, 0], "transition_levels": [{"charges": "+1/0", "above_valence_band_eV": 6.48, "below_conduction_band_eV": 2.96}]}, "structure": {"cell": {"a": 8.514, "b": 4.965, "c": 15.336, "beta": 105.94}, "sites": [["Nb", "4g", 0.036, 0.0937, 0.1538], ["Nb", "4g", 0.422, 0.2376, 0.6197], ["O", "4g", 0.2048, 0.06, 0.6277], ["F", "2e", 0, 0.8149, 0.25], ["F", "2f", 0.5, 0.9249, 0.25], ["F", "4g", 0.0197, 0.4261, 0.0987], ["F", "4g", 0.1374, 0.069, 0.9286], ["F", "4g", 0.1485, 0.2335, 0.2775], ["F", "4g", 0.3273, 0.3804, 0.5074], ["F", "4g", 0.3518, 0.5175, 0.682], ["F", "4g", 0.3656, 0.3508, 0.8595], ["F", "4g", 0.4642, 0.105, 0.081]], "relaxed_in": "r²SCAN+rVV10", "starting_structure": "a calculated one from the Materials Project"}, "ground_state": {"method": "r²SCAN+rVV10", "program": "our DFT code", "energy_above_hull_meV_per_atom": 42, "magnetic_order": "none"}, "notes_on_the_results": {"notes": ["Charges from +1 to −1 were calculated, in a supercell of 88 atoms whose images lie 9.9 Å apart. There, at one mean-value k-point, away from Γ, VASP relaxed seven defect structures with PBEsol, and then, with r²SCAN+rVV10, the best at each charge that the defect held. A relaxation stops, often at its first step in the second functional, once it is predicted to gain under 4 meV more in the first or 8 meV in the second, and that gain is counted. One that runs out of steps may have up to 50 meV left. The size correction (after Kumagai and Oba) uses a static permittivity of 5.1 to 8.0 by axis. Of three sites it is on the one that is lowest at a charge of +1, by 0.03 and 0.25 eV in PBEsol. Its other charges were started only there, and on another site its levels may differ. Of the nine sites that F has, only three were calculated.", "As the Fermi level rises through the gap, the defect's charge goes from +1 to 0. (+1/0) lies 6.48 eV above the valence-band top and 2.96 eV below the conduction-band bottom. No negative state was found to be stable in the gap (though the crossing (0/−1) lies only 0.08 eV inside the conduction band).", "Counting from the valence-band top, the study from r²SCAN+rVV10's energies, in HSE06's gap of 6.4 eV, has (+1/0) at 4.74 eV. That puts (+1/0) 1.64 eV below HSE06's conduction-band bottom.", "At a charge of +1, one F atom nearby moves 1.2 Å, to lie between two empty sites, and then has 1 Nb at 1.85 Å. At a charge of 0, with one unpaired electron and 82% of the atoms' spin on two Nb, one F atom nearby moves 1.6 Å, to lie between two empty sites, and then has 1 Nb at 1.87 Å.", "At a charge of 0, DD-RSH-CAM leaves a force of 2.7 eV/Å, net of any in the perfect cell, on an atom, so that state might gain up to some tenths of an eV by relaxing.", "The remaining notes are on the crystal's structure and ground state.", "The crystal's relaxation moved far from the starting structure."]}, "run_times": {"this_property": ["Our DFT code, r²SCAN DFPT permittivity and Born charges with their ground state (44 atoms, 18 k-points, further k-points of its own for the field's response): 46 s on 16 vCPUs (Intel Xeon).", "Our DFT code, RPA@r²SCAN dielectric matrix at one q-point with its ground state (44 atoms, 2 k-points, 2,600 empty bands, 100 eV screening cutoff): 3.9 min on 16 vCPUs (Intel Xeon).", "Our DFT code, DD-RSH-CAM single point (44 atoms, 8 k-points): 3.9 min on 16 vCPUs (Intel Xeon).", "Our DFT code, DD-RSH-CAM's screened stand-in single point with band energies (44 atoms, 8 k-points, bands at 2 k-points): 7.2 min on 16 vCPUs (Intel Xeon).", "Our DFT code, r²SCAN single point (44 atoms, 18 k-points): 27 s on 4 vCPUs (Intel Xeon 6975P-C).", "Our DFT code, r²SCAN single point (44 atoms, 64 k-points): 20 s on 16 vCPUs (AMD EPYC).", "Our DFT code, r²SCAN single point with band energies, 4 runs (44 atoms): from 12 s (18 k-points, bands at 11 k-points) to 29 s (18 k-points, bands at 60 k-points) on 16 vCPUs, summing to 83 s.", "Our DFT code, HSE06 single point with band energies (44 atoms, 8 k-points, bands at 2 k-points): 2.2 min on 16 vCPUs (AMD EPYC).", "Our DFT code, r²SCAN DFPT Γ-point phonons, permittivity and Born charges with their ground state (44 atoms, 18 k-points, further k-points of its own for the field's response): 3.5 min on 16 vCPUs (Intel Xeon).", "pydefect, finite-size charge corrections, 9 runs: 2 to 3 s each on 4 vCPUs, summing to 23 s.", "Its runs, timed or not, include those on the perfect crystal, and the semilocal search for the defect's structures."]}}